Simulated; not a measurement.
{"formula": "PuPO", "space_group": "Cmcm", "property": "relaxed structure and formation energy", "method": {"name": "r²SCAN", "program": "dft", "known_error": "On compounds of Pa to Cm in our tests, with or without rVV10, it missed over 50 measured formation enthalpies by 0.07 to 0.08 eV per atom and 147 volumes by 2.2% on average."}, "notes": ["A learned potential took the relaxation's first steps, and DFT finished it. No distortion of lower symmetry was looked for, except any that an order of spins or orbitals brings, so the crystal may be unstable against one.", "The hull is built from a list of measured and predicted phases of these elements, in the same method. Most of those were relaxed by a learned potential and then loosely by DFT, which in a few left the potential's cell as it was.", "In our tests the cohesive energies of Th to Cm missed by up to 1 eV per atom.", "The density takes Pu's mass number as 244.", "The states at the Fermi level are averaged over about 0.1 eV.", "Our list of phases has no other structure of this formula, so none was compared.", "A partly filled 5f shell has several states in r²SCAN, and a calculation can end in one that is up to 0.1 eV per atom above the lowest, with another gap and another ranking of the magnetic orders. In our tests, r²SCAN's volumes for metals with moments on plutonium ran from 6% too small to 10% too large.", "The moments on plutonium are the spins alone, without the orbital moment, which opposes the spin and is usually as large or larger. The real moments on plutonium, and their order, may be quite different, and in many such metals they vanish. With five 5f electrons plutonium's real moment is about 1 μB at most, and with six it is zero, so a larger spin here doesn't mean a larger real moment.", "Plutonium has no stable isotope, so this crystal is radioactive.", "Spin–orbit coupling, which is left out, splits the 5f bands of plutonium, and DFT can miss strong correlation in them, so the real states at the Fermi level may be quite different.", "Without a U, r²SCAN can turn an insulating oxide or halide with moments into a metal.", "r²SCAN can give a metal moments that are too large, or that the real one lacks, and can choose the wrong order."], "caution": "Some of these results are doubtful; see the notes after them.", "values": {"formation_energy_eV_per_atom": -2.327, "energy_above_hull_meV_per_atom": 0, "cohesive_energy_eV_per_atom": 5.48, "band_gap_eV": 0.0, "states_at_fermi_level_per_eV_per_atom": 0.73, "unenhanced_sommerfeld_coefficient_mJ_per_K2_per_mol_of_atoms": 1.73, "density_g_per_cm3": 9.75, "volume_Å3_per_atom": 16.52, "magnetic_order": "ferromagnetic", "kind_of_order_is_decided_in_this_method": false, "net_moment_μB_per_formula_unit": 4.7, "dimensions_of_bonding": 3, "is_polar": false, "nearest_neighbours_Å": {"P–P": 2.23, "Pu–O": 2.3}, "neighbours": {"Pu": "4 O (2 at 2.30 and 2 at 2.36 Å) and 6 P (4 at 3.13 and 2 at 3.16 Å)", "P": "2 P at 2.23 Å (124° apart) and 6 Pu (4 at 3.13 and 2 at 3.16 Å)", "O": "4 Pu (2 at 2.30 and 2 at 2.36 Å)"}, "shortest_distances_of_other_pairs_Å": {"Pu–Pu": 3.74}, "lowest_mixture_of_other_formulas": [{"formula": "PuP2", "space_group": "P2_1/c", "share_of_atoms": 0.487, "formation_energy_eV_per_atom": -1.056, "structure_is_by_analogy": true}, {"formula": "Pu13O24", "space_group": "P1", "share_of_atoms": 0.463, "formation_energy_eV_per_atom": -3.567, "structure_is_by_analogy": true}, {"formula": "PuPO4", "space_group": "P2_1/c", "share_of_atoms": 0.05, "formation_energy_eV_per_atom": -3.099, "structure_is_from": "the Materials Project"}], "energy_above_that_mixture_meV_per_atom": -7}, "structure": {"cell": {"a": 3.912, "b": 12.844, "c": 3.946}, "sites": [["Pu", "4c", 0, 0.1527, 0.25], ["P", "4c", 0, 0.4595, 0.25], ["O", "4c", 0, 0.7472, 0.25]], "relaxed_in": "r²SCAN", "before_relaxation": {"source": "a calculated one from the Open Quantum Materials Database", "space_group": "Cmcm", "cell": {"a": 3.988, "b": 13.237, "c": 3.959}, "sites": [["Pu", "4c", 0, 0.1554, 0.25], ["P", "4c", 0, 0.4604, 0.25], ["O", "4c", 0, 0.7481, 0.25]]}}, "notes_on_the_results": {"notes": ["Opposed spins lay about as low or lower in the rougher runs, and that order may not have been relaxed in the structure by which parallel spins then gained, so the kind of order isn't decided.", "Through its 6 P and 4 O, Pu shares faces with 6 Pu, edges with 8 Pu, and corners with 4 Pu.", "The formation energy is relative to distorted δ-Pu (not its usual form, antiferromagnetic in r²SCAN, unlike the real metal), black P (measured enthalpies usually start from red P or else from white P, which lies higher) and O₂ molecules.", "The relaxed crystal is itself among the listed phases, one from OQMD.", "A distortion to a lower symmetry strains the crystal by up to 1.3% and shifts atoms by up to 0.02 Å, which is averaged out in the structure that is given.", "A further run with spin–orbit coupling isn't counted, since we couldn't show that it has the same state of the electrons.", "The bands are those of the cell of 12 atoms that gives the energy. It is made of copies or near copies of a smaller one, of 6 atoms, but a fresh run in that ended 1.3 meV per atom higher, with no gap on its own k-mesh. Such a difference can come from another state of the electrons, from a slight distortion that is lost, or from the k-mesh.", "A further start on the same structure and k-points, with the DFT code's light search for a lower state, ended at the same energy. That search tries few states, and is no full test of this one's stability, so there may be a lower one, with other bands."]}, "run_times": {"relaxation_and_ground_state": ["The learned potential PET-OMat, first guess at the structure, which DFT may not use (6 atoms): 14 s on 4 vCPUs (Intel Xeon).", "r²SCAN single point, 7 runs (6 atoms, spin-polarised): from 36 s (120 k-points) to 97 s (480 k-points, light settings) on 4 vCPUs (Intel Xeon), summing to 7.5 min.", "r²SCAN single point, 18 runs (spin-polarised): from 17 s (12 atoms, 240 k-points, light settings) to 7.5 min (24 atoms, 144 k-points, light settings) on 16 vCPUs, summing to 21 min.", "r²SCAN relaxation, 10 runs (spin-polarised): from 33 s (6 atoms, 400 k-points, 6 steps) to 12 min (12 atoms, 640 k-points, 7 steps) on 16 vCPUs, summing to 48 min.", "r²SCAN single point with band energies (12 atoms, 640 k-points, bands at 315 k-points, spin-polarised): 3.8 min on 16 vCPUs (Intel Xeon).", "r²SCAN single point with density of states (6 atoms, 192 k-points, 1,536-point k-mesh for the density of states, spin-polarised): 27 s on 16 vCPUs (AMD EPYC).", "r²SCAN+SOC single point with density of states (6 atoms, 192 k-points, 1,536-point k-mesh for the density of states): 3.2 min on 16 vCPUs (AMD EPYC).", "r²SCAN single point with a light search for a lower state (12 atoms, 640 k-points, spin-polarised): 2.0 min on 16 vCPUs (Intel Xeon).", "Together these used 22 vCPU-hours."]}}